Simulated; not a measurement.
{"formula": "SrAg(SeO3)2", "space_group": "C2/c", "property": "infrared spectrum", "method": {"name": "r²SCAN, from the harmonic vibrations at Γ and the Born charges, with those charges from Berry phases, and with the electronic permittivity in HSE06", "program": "dft", "known_error": "In our tests of r²SCAN on 200 measured infrared and Raman lines of 41 crystals, half of the frequencies were within 1.6% and nine in ten within 7%, soft ones worst, but no intensity was compared with a measurement; none of those tests was on a magnet."}, "notes": ["In our tests HSE06's electronic permittivity was 5% below the measured one in MnO, and 7 to 25% below PBEsol+U's in four oxides.", "By symmetry, the optical modes are 13Ag + 14Bg, seen in Raman spectra alone; and 15Au + 15Bu, seen in infrared spectra alone.", "Only a few kinds of bond are examined in naming a mode's motion, so it may also stretch others.", "The magnetic order has less symmetry than the atoms, and the modes are averaged over its domains, so any splitting that it causes is left out.", "The lines are at their harmonic, transverse frequencies. Stability away from Γ wasn't calculated. Intensities are areas, averaged over directions and for a mole of the formula as it's written. A relative one has the largest as 100, and is null where symmetry forbids the line. Brackets give the direction of the field that is absorbed. Only the main shares of the kinetic energy are given.", "The remaining notes are on the crystal's structure and ground state.", "r²SCAN can choose the wrong magnetic order, or give one to a crystal that really has none."], "caution": "The crystal's structure or ground state is in some doubt; see the notes after the results.", "values": {"infrared_active_lines": 30, "strongest_line_cm-1": 638, "its_intensity_km_per_mol": 2374, "total_intensity_km_per_mol": 5548, "highest_polar_longitudinal_frequency_cm-1": 861, "lines": [{"frequency_cm-1": 34, "symmetry": "Bg", "relative_intensity": null, "raman_active": true, "kinetic_energy": "Se 37%, Sr 33%, O 30%", "motion": "shifts SeO₃ groups"}, {"frequency_cm-1": 48, "symmetry": "Au (∥ b)", "relative_intensity": 0, "raman_active": false, "kinetic_energy": "Ag 52%, Se 31%, O 17%"}, {"frequency_cm-1": 56, "symmetry": "Ag", "relative_intensity": null, "raman_active": true, "kinetic_energy": "Sr 46%, Se 35%, O 19%"}, {"frequency_cm-1": 59, "symmetry": "Bu (⊥ b)", "relative_intensity": 0, "raman_active": false, "kinetic_energy": "Ag 41%, Se 35%, O 24%", "motion": "shifts SeO₃ groups"}, {"frequency_cm-1": 73, "symmetry": "Ag", "relative_intensity": null, "raman_active": true, "kinetic_energy": "O 50%, Se 48%", "motion": "shifts SeO₃ groups"}, {"frequency_cm-1": 80, "symmetry": "Au (∥ b)", "relative_intensity": 0, "raman_active": false, "kinetic_energy": "Se 51%, O 25%, Ag 24%", "motion": "shifts SeO₃ groups"}, {"frequency_cm-1": 84, "symmetry": "Bu (⊥ b)", "relative_intensity": 0, "raman_active": false, "kinetic_energy": "Ag 54%, Sr 36%"}, {"frequency_cm-1": 85, "symmetry": "Bg", "relative_intensity": null, "raman_active": true, "kinetic_energy": "Se 46%, O 31%, Sr 23%", "motion": "shifts SeO₃ groups"}, {"frequency_cm-1": 94, "symmetry": "Au (∥ b)", "relative_intensity": 1, "raman_active": false, "kinetic_energy": "Sr 36%, Ag 30%, O 25%"}, {"frequency_cm-1": 107, "symmetry": "Ag", "relative_intensity": null, "raman_active": true, "kinetic_energy": "Se 64%, O 32%", "motion": "shifts SeO₃ groups"}, {"frequency_cm-1": 108, "symmetry": "Bg", "relative_intensity": null, "raman_active": true, "kinetic_energy": "Se 45%, O 42%", "motion": "shifts SeO₃ groups"}, {"frequency_cm-1": 109, "symmetry": "Au (∥ b)", "relative_intensity": 0, "raman_active": false, "kinetic_energy": "O 43%, Ag 32%, Sr 23%"}, {"frequency_cm-1": 112, "symmetry": "Bg", "relative_intensity": null, "raman_active": true, "kinetic_energy": "Se 39%, O 31%, Sr 30%"}, {"frequency_cm-1": 116, "symmetry": "Bu (⊥ b)", "relative_intensity": 2, "raman_active": false, "kinetic_energy": "O 55%, Ag 18%, Se 16%"}, {"frequency_cm-1": 124, "symmetry": "Au (∥ b)", "relative_intensity": 0, "raman_active": false, "kinetic_energy": "Ag 39%, Se 36%, O 17%"}, {"frequency_cm-1": 130, "symmetry": "Ag", "relative_intensity": null, "raman_active": true, "kinetic_energy": "Sr 40%, O 34%, Se 26%"}, {"frequency_cm-1": 133, "symmetry": "Bu (⊥ b)", "relative_intensity": 2, "raman_active": false, "kinetic_energy": "Ag 31%, Se 30%, Sr 22%"}, {"frequency_cm-1": 158, "symmetry": "Ag", "relative_intensity": null, "raman_active": true, "kinetic_energy": "O 67%, Se 27%", "motion": "turns SeO₃ groups"}, {"frequency_cm-1": 158, "symmetry": "Bu (⊥ b)", "relative_intensity": 6, "raman_active": false, "kinetic_energy": "Sr 61%, Se 19%, O 15%"}, {"frequency_cm-1": 160, "symmetry": "Bg", "relative_intensity": null, "raman_active": true, "kinetic_energy": "O 55%, Sr 30%, Se 15%"}, {"frequency_cm-1": 168, "symmetry": "Bu (⊥ b)", "relative_intensity": 1, "raman_active": false, "kinetic_energy": "O 30%, Ag 24%, Se 23%"}, {"frequency_cm-1": 172, "symmetry": "Au (∥ b)", "relative_intensity": 0, "raman_active": false, "kinetic_energy": "O 38%, Se 30%, Ag 21%"}, {"frequency_cm-1": 182, "symmetry": "Bg", "relative_intensity": null, "raman_active": true, "kinetic_energy": "Sr 59%, O 24%, Se 18%"}, {"frequency_cm-1": 189, "symmetry": "Au (∥ b)", "relative_intensity": 0, "raman_active": false, "kinetic_energy": "O 67%, Ag 20%", "motion": "turns SeO₃ groups"}, {"frequency_cm-1": 196, "symmetry": "Bu (⊥ b)", "relative_intensity": 0, "raman_active": false, "kinetic_energy": "O 63%, Ag 21%", "motion": "turns SeO₃ groups"}, {"frequency_cm-1": 213, "symmetry": "Ag", "relative_intensity": null, "raman_active": true, "kinetic_energy": "O 93%", "motion": "turns SeO₃ groups"}, {"frequency_cm-1": 232, "symmetry": "Bg", "relative_intensity": null, "raman_active": true, "kinetic_energy": "O 94%", "motion": "turns SeO₃ groups"}, {"frequency_cm-1": 246, "symmetry": "Au (∥ b)", "relative_intensity": 13, "raman_active": false, "kinetic_energy": "O 72%, Ag 21%"}, {"frequency_cm-1": 251, "symmetry": "Bg", "relative_intensity": null, "raman_active": true, "kinetic_energy": "O 72%, Se 19%"}, {"frequency_cm-1": 258, "symmetry": "Ag", "relative_intensity": null, "raman_active": true, "kinetic_energy": "O 82%, Se 17%", "motion": "turns SeO₃ groups"}, {"frequency_cm-1": 262, "symmetry": "Bu (⊥ b)", "relative_intensity": 0, "raman_active": false, "kinetic_energy": "O 78%, Ag 15%"}, {"frequency_cm-1": 268, "symmetry": "Bu (⊥ b)", "relative_intensity": 7, "raman_active": false, "kinetic_energy": "O 58%, Ag 25%, Se 17%"}, {"frequency_cm-1": 287, "symmetry": "Au (∥ b)", "relative_intensity": 0, "raman_active": false, "kinetic_energy": "O 64%, Ag 19%, Se 17%"}, {"frequency_cm-1": 354, "symmetry": "Bg", "relative_intensity": null, "raman_active": true, "kinetic_energy": "O 91%", "motion": "bends SeO₃ groups"}, {"frequency_cm-1": 356, "symmetry": "Ag", "relative_intensity": null, "raman_active": true, "kinetic_energy": "O 91%", "motion": "bends SeO₃ groups"}, {"frequency_cm-1": 363, "symmetry": "Bu (⊥ b)", "relative_intensity": 1, "raman_active": false, "kinetic_energy": "O 89%", "motion": "bends SeO₃ groups"}, {"frequency_cm-1": 368, "symmetry": "Au (∥ b)", "relative_intensity": 8, "raman_active": false, "kinetic_energy": "O 89%", "motion": "bends SeO₃ groups"}, {"frequency_cm-1": 407, "symmetry": "Ag", "relative_intensity": null, "raman_active": true, "kinetic_energy": "O 92%", "motion": "bends SeO₃ groups"}, {"frequency_cm-1": 410, "symmetry": "Bg", "relative_intensity": null, "raman_active": true, "kinetic_energy": "O 92%", "motion": "bends SeO₃ groups"}, {"frequency_cm-1": 451, "symmetry": "Au (∥ b)", "relative_intensity": 0, "raman_active": false, "kinetic_energy": "O 87%", "motion": "bends SeO₃ groups"}, {"frequency_cm-1": 452, "symmetry": "Bu (⊥ b)", "relative_intensity": 3, "raman_active": false, "kinetic_energy": "O 87%", "motion": "bends SeO₃ groups"}, {"frequency_cm-1": 488, "symmetry": "Bg", "relative_intensity": null, "raman_active": true, "kinetic_energy": "O 86%", "motion": "bends SeO₃ groups"}, {"frequency_cm-1": 489, "symmetry": "Ag", "relative_intensity": null, "raman_active": true, "kinetic_energy": "O 86%", "motion": "bends SeO₃ groups"}, {"frequency_cm-1": 497, "symmetry": "Bu (⊥ b)", "relative_intensity": 13, "raman_active": false, "kinetic_energy": "O 78%", "motion": "bends SeO₃ groups"}, {"frequency_cm-1": 513, "symmetry": "Au (∥ b)", "relative_intensity": 0, "raman_active": false, "kinetic_energy": "O 80%", "motion": "bends SeO₃ groups"}, {"frequency_cm-1": 635, "symmetry": "Bu (⊥ b)", "relative_intensity": 8, "raman_active": false, "kinetic_energy": "O 83%, Se 17%", "motion": "stretches Se–O antisymmetrically"}, {"frequency_cm-1": 638, "symmetry": "Au (∥ b)", "relative_intensity": 100, "raman_active": false, "kinetic_energy": "O 83%, Se 17%", "motion": "stretches Se–O antisymmetrically"}, {"frequency_cm-1": 640, "symmetry": "Ag", "relative_intensity": null, "raman_active": true, "kinetic_energy": "O 82%, Se 18%", "motion": "stretches Se–O antisymmetrically"}, {"frequency_cm-1": 640, "symmetry": "Bg", "relative_intensity": null, "raman_active": true, "kinetic_energy": "O 82%, Se 18%", "motion": "stretches Se–O antisymmetrically"}, {"frequency_cm-1": 713, "symmetry": "Bu (⊥ b)", "relative_intensity": 43, "raman_active": false, "kinetic_energy": "O 84%, Se 15%", "motion": "stretches Se–O"}, {"frequency_cm-1": 736, "symmetry": "Bg", "relative_intensity": null, "raman_active": true, "kinetic_energy": "O 86%", "motion": "stretches Se–O"}, {"frequency_cm-1": 737, "symmetry": "Ag", "relative_intensity": null, "raman_active": true, "kinetic_energy": "O 86%", "motion": "stretches Se–O"}, {"frequency_cm-1": 737, "symmetry": "Au (∥ b)", "relative_intensity": 6, "raman_active": false, "kinetic_energy": "O 87%", "motion": "stretches Se–O"}, {"frequency_cm-1": 827, "symmetry": "Bu (⊥ b)", "relative_intensity": 18, "raman_active": false, "kinetic_energy": "O 87%", "motion": "stretches Se–O"}, {"frequency_cm-1": 851, "symmetry": "Au (∥ b)", "relative_intensity": 0, "raman_active": false, "kinetic_energy": "O 85%, Se 15%", "motion": "stretches Se–O"}, {"frequency_cm-1": 853, "symmetry": "Ag", "relative_intensity": null, "raman_active": true, "kinetic_energy": "O 85%, Se 15%", "motion": "stretches Se–O"}, {"frequency_cm-1": 857, "symmetry": "Bg", "relative_intensity": null, "raman_active": true, "kinetic_energy": "O 85%", "motion": "stretches Se–O"}]}, "structure": {"cell": {"a": 7.961, "b": 5.351, "c": 15.417, "beta": 90.88}, "sites": [["Ag", "4a", 0, 0, 0], ["Sr", "4e", 0, 0.0598, 0.25], ["Se", "8f", 0.1372, 0.4977, 0.1019], ["O", "8f", 0.0367, 0.2206, 0.614], ["O", "8f", 0.0336, 0.299, 0.4087], ["O", "8f", 0.1964, 0.4362, 0.204]], "relaxed_in": "r²SCAN", "starting_structure": "a calculated one from the Open Quantum Materials Database"}, "ground_state": {"method": "r²SCAN", "program": "dft", "energy_above_hull_meV_per_atom": 58, "magnetic_order": "antiferromagnetic"}, "notes_on_the_results": {"notes": ["The Born charges, as means over directions and each element's atoms, are 1.86 for Ag, 2.69 for Sr, 2.84 for Se and −1.70 for O. A line's dipole needn't follow from the mean Born charges, since their principal values run from 0.95 to 2.78 for Ag, from 1.22 to 4.23 for Se and from −3.35 to −0.76 for O.", "The remaining notes are on the crystal's structure and ground state.", "Without a U, the gap in r²SCAN of a compound with moments on an open d shell can be several times too narrow."]}, "run_times": {"this_property": ["r²SCAN finite-difference Γ-point phonons with their ground state (40 atoms, 36 k-points, spin-polarised): 63 min on 16 vCPUs (Intel Xeon).", "r²SCAN single point with Berry-phase polarisation, 61 runs (40 atoms, 120 k-points, spin-polarised): 86 s to 12 min each on 16 vCPUs, summing to 3.9 h.", "HSE06 single point (40 atoms, 16 k-points, spin-polarised): 2.6 min on 16 vCPUs (Intel Xeon).", "HSE06 DFPT permittivity and Born charges with their ground state (40 atoms, 16 k-points, further k-points of its own for the field's response, spin-polarised): 42 min on 32 vCPUs (Intel Xeon).", "Together these used 102 vCPU-hours."]}}